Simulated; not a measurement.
{"formula": "MnPd3O6", "space_group": "Cmmm", "property": "effective masses", "method": {"name": "r²SCAN+U without spin–orbit coupling or phonons, as the bare bands' conductivity masses, averaged over each edge's carriers at 300 K", "program": "The DFT code and BoltzTraP2 26.3.1", "known_error": "We have no test on magnets, whose masses depend strongly on the functional and the U."}, "notes": ["A carrier's mass is the harmonic mean over directions.", "The distance to the next band is the least at one k-point, among the states within 0.1 eV of the edge.", "The moments are held in their order, which a real crystal may have lost at 300 K. Another order, even of nearly the same energy, can halve or double a heavy mass.", "These masses can depend strongly on the U, and with the same U two codes differed by a quarter in one of our tests. Real carriers in such a crystal may hop as small polarons, which are left out.", "The remaining notes are on the crystal's structure and ground state.", "In our tests on oxides, the gap in r²SCAN with a U missed measured ones by 0.5 eV on average, and was about as often too wide as too narrow.", "r²SCAN+U can choose the wrong magnetic order, or give one to a crystal that really has none."], "caution": "Some of these results are doubtful; see the notes after them.", "values": {"electron_mass_mₑ": 1.3, "electron_masses_by_direction_mₑ": {"along b": 0.89, "along a": 1.5, "along c": 1.7}, "electron_density_of_states_mass_mₑ": 1.5, "effective_density_of_conduction_states_at_300_K_per_cm3": 4.6e+19, "distance_to_the_next_conduction_band_of_its_spin_eV": 0.11, "hole_mass_mₑ": 2.4, "hole_masses_by_direction_mₑ": {"along a": 1.6, "along c": 1.8, "along b": 13}, "hole_density_of_states_mass_mₑ": 4.1, "effective_density_of_valence_states_at_300_K_per_cm3": 2.1e+20, "distance_to_the_next_valence_band_of_its_spin_eV": 0.12}, "structure": {"cell": {"a": 7.15, "b": 9.997, "c": 3.125}, "sites": [["Mn", "2a", 0, 0, 0], ["Pd", "2b", 0.5, 0, 0], ["Pd", "4f", 0.25, 0.25, 0.5], ["O", "4j", 0, 0.1528, 0.5], ["O", "8p", 0.2088, 0.3732, 0]], "relaxed_in": "r²SCAN+U (U = 1.7 eV on Mn)", "starting_structure": "a calculated one, made by putting other elements into a structure from the Materials Project or the Crystallography Open Database and relaxing it with the learned potential PET-OMat"}, "ground_state": {"method": "r²SCAN+U", "program": "dft", "energy_above_hull_meV_per_atom": 13, "magnetic_order": "antiferromagnetic"}, "notes_on_the_results": {"notes": ["The gap of these bands, 0.26 eV, is well under HSE06's, 0.94, but HSE06 can overstate the gaps of such compounds, so either may be the nearer.", "The real crystal may be a metal, without these band edges.", "The magnetic cell is twice as large as the crystal's primitive cell. That folds the bands, so the next band can be the same one, brought from another wavevector."]}, "run_times": {"this_property": ["r²SCAN+U single point with band energies, 7 runs (20 atoms, 384 k-points, spin-polarised): from 26 s (bands at 54 k-points) to 84 s (bands at 180 k-points) on 16 vCPUs, summing to 5.8 min.", "BoltzTraP2, band interpolation and Boltzmann transport (20 atoms, 10 bands, 740 irreducible k-points): 36 s on 4 vCPUs (Intel Xeon).", "Together these used 96 vCPU-minutes."]}}